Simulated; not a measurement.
{"formula": "Sc2Ta", "space_group": "C2/m", "property": "plasma frequency and Fermi velocity", "method": {"name": "r²SCAN", "program": "The DFT code and BoltzTraP2 26.3.1", "known_error": "In our tests on 28 metals, its plasma frequencies missed the measured ones by 13% in the median and were mostly too high, most of all in the magnets Fe and FeSn, at 1.7 and 2.6 times the measured."}, "notes": ["BoltzTraP2 interpolated the bands from 448 irreducible k-points. The sums over the Fermi surface are at 300 K, without spin–orbit coupling. The plasma frequency is Drude's, unscreened. All electrons are taken to have one mean free path λ, which isn't calculated. Correlations that make electrons heavier are left out."], "values": {"plasma_frequency_eV": 2.31, "rms_fermi_velocity_1e5_m_per_s": 2.34, "resistivity_times_mean_free_path_1e-16_ohm_m2": 22.4, "lowest_plasma_frequency_eV": 1.83, "highest_plasma_frequency_eV": 2.97, "resistivity_times_mean_free_path_along_best_axis_1e-16_ohm_m2": 14.6, "resistivity_times_mean_free_path_along_worst_axis_1e-16_ohm_m2": 33.8}, "structure": {"cell": {"a": 11.611, "b": 3.066, "c": 8.637, "beta": 121.8}, "sites": [["Sc", "4i", 0.1143, 0, 0.3439], ["Sc", "4i", 0.355, 0, 0.9765], ["Ta", "4i", 0.3816, 0, 0.3372]], "relaxed_in": "r²SCAN", "starting_structure": "a calculated one from the Open Quantum Materials Database"}, "ground_state": {"method": "r²SCAN", "program": "dft", "energy_above_hull_meV_per_atom": 119, "magnetic_order": "none"}, "notes_on_the_results": {"notes": ["The plasma frequency is 2.97 eV along b, 1.97 at 2° from c and 1.83 at 2° from the normal to the bc plane, with a root mean square of 2.31. On their own k-mesh, these sums have 0.81 states per eV and atom at the Fermi level.", "The resistivity times λ is 14.6 × 10⁻¹⁶ Ω m² along b, 28.0 at 14° from the normal to the ab plane and 33.8 at 14° from a, with a harmonic mean of 22.4."]}, "run_times": {"this_property": ["r²SCAN single point with band energies, 3 runs (6 atoms, 400 k-points): from 6 s (bands at 320 k-points) to 7 s (bands at 448 k-points) on 16 vCPUs (AMD EPYC), summing to 20 s.", "BoltzTraP2, band interpolation and Boltzmann transport, 2 runs (6 atoms): 4 s (6 bands, 163 irreducible k-points) and 4 s (7 bands, 448 irreducible k-points) on 4 vCPUs (AMD EPYC).", "Together these used 5.9 vCPU-minutes."]}}